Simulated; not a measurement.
{"step": "TaI3* → TaI2* + I*", "face": "TaSi₂(10-12)", "about": "Part of a network of reactions for the thermal atomic layer deposition of TaSi2 on itself. The slab was cut from the crystal at rev-vdW-DF2's lattice (a = 4.800, c = 6.586 Å), and is 7.6 Å thick, with its lowest 52% of atoms held and Si outermost. In rev-vdW-DF2 it had the lowest surface energy of 24 endings of 6 low-index faces that aren't polar, each in its smallest cell, at chemical potentials midway between those of the film's equilibria with its two neighbouring solids. In rev-vdW-DF2's tests of this slab with Cl, CO and an adatom, a finer k-mesh than the energies' moved an energy of adsorption by up to 0.009 eV (0.6%), a wider cell (where the site was the same) by 0.01 eV (0.7%), and more held layers by 0.06 eV (3.8%), where the percentages are of those energies' mean size.", "method": "Plane-wave PAW DFT in our DFT code. rev-vdW-DF2 made the structures and vibrations, from starts that learned potentials proposed, and r²SCAN+rVV10, optB88-vdW and RPBE are single points on those structures. optB88-vdW is close kin to rev-vdW-DF2, so their agreement shows little, and RPBE has no dispersion, so it binds large fragments too weakly. A star marks what is adsorbed. Each fragment is alone in its cell on a clean face, where a film that grows is crowded and rough. Energies are electronic, with no zero-point energy unless they say so. The slab is Ta27Si60, with its lowest 45 atoms held, in a cell of 1.53 nm² by 25 Å, with a dipole correction. Its k-mesh is 2×2 shifted for structures and 3×3 shifted for energies, which are extrapolated from a Gaussian smearing of 0.2 eV. Each energy had a search for lower electronic states. rev-vdW-DF2's also tested for a magnet, and the other methods have spin only where it found one. Wavenumbers are with the slab held still, so by the reduced mass the stretch of a bond to one of its atoms is too low, by up to about half where that atom is much the lighter. Reactants and products are each at their lowest found, and apart, from runs that aren't among those timed here. Atoms count as bonded within 1.22 times the sum of their covalent radii plus 0.1 Å, and hollows of different stacking aren't told apart.", "search": "The learned potential PET-MAD began 18 scans and 40 guesses with the bonds half made, and refined the lowest, which it also tried at 24 other places. Another learned potential climbed from 32 copies of the lowest tops. DFT tried 2 of the lowest paths, and a lower one may exist. Moves between sites and conformers are taken to be faster than the step. One calculator jumped between all these structures, which is the likely cause of any warning on its trajectory's energy.", "known_errors": ["Against 15 barriers of small molecules on Ru, Rh, Ir and NiAl, derived from measurements (three are those of functionals that match molecular beams, one of them RPBE), the mean absolute error was 0.41 eV (46% of the mean size) in rev-vdW-DF2, 0.50 (55%) in r²SCAN+rVV10, 0.35 (39%) in optB88-vdW and 0.16 (18%) in RPBE. On average rev-vdW-DF2 put the 7 from the gas 0.56 eV (77%) too low, the 5 splittings on the surface 0.29 eV (31%) too low and the 3 recombinations 0.28 eV (22%) too high. In rev-vdW-DF2, 29 differences between them of over 0.2 eV (0.87 on average) were 58% off, and 86% had the right sign. So rev-vdW-DF2 missed our pass mark (0.2 eV and 25%, with differences under 50% off and 85% right in sign). RPBE met it. Trends between faces are barely tested. No measured case had a halogen, a precursor or a large ligand, or was on Mo or a silicide.", "In all 26 whole reactions that were checked against tabulated enthalpies (of metal halides, carbonyls and RuO₄), all four methods put the way from the gaseous precursor to the film too far uphill, by a mean 1.6 to 1.9 eV a molecule (47% to 57% of the mean size). Their spread doesn't show this error, and how it's shared among the steps is unknown.", "A random 162 steps were searched again on PET-MAD alone, about three times as hard and from another seed. In rev-vdW-DF2 its top was over 0.1 eV lower (about 14% of a typical barrier) in 24, and that much higher in 11. Only 10 of the lower ones were converged saddles that lead to the products, and those were at most 0.5 eV lower.", "As a test of the program alone, VASP made r²SCAN+rVV10 single points on the same structures for 1099 steps of smaller fragments without spin. Its barriers differed from our DFT code's by a mean 0.004 eV (0.6% of their mean size), and by at most 0.03."], "outcome": "The top is a saddle that was converged on DFT's forces, with a negative curvature along its mode. DFT relaxations from its two sides gave the structures before and after it. Those could stop at 0.05 eV/Å, so either may be a shelf and no true minimum.", "top_above_the_reactants_eV": {"rev-vdW-DF2": 0.16, "r²SCAN+rVV10": 0.31, "optB88-vdW": 0.19, "RPBE": 0.12, "range": "0.19 eV, 97% of their mean size (0.15 eV without RPBE)"}, "reaction_energy_eV": {"rev-vdW-DF2": -0.23, "r²SCAN+rVV10": -0.1, "optB88-vdW": -0.15, "RPBE": 0.3, "range": "0.53 eV, 272% of their mean size (0.13 eV without RPBE)", "signs": "differ, but only by RPBE's"}, "rates": {"about": "By transition-state theory, at kT/h over the highest in free energy of the top and the two sides, with no tunnelling, diffusion or count of equivalent paths. Where two fragments meet, a constant is per site, and is to be multiplied by both coverages. The adsorbate's atoms vibrate harmonically on a rigid slab, with imaginary modes and those under 50 cm⁻¹ raised to that, which understates the entropy of what is loosely bound.", "°C": [200, 300, 400], "forward": {"rev-vdW-DF2_zero_point_change_to_the_top_eV": -0.01, "rev-vdW-DF2_prefactor_over_the_top_at_300_°C_per_s": "3.9e+12", "log10_rate_constant_per_s": {"rev-vdW-DF2": [11.0, 11.3, 11.5], "r²SCAN+rVV10": [9.3, 9.9, 10.3], "optB88-vdW": [10.7, 11.0, 11.3], "RPBE": [9.3, 9.9, 10.4], "range": [1.7, 1.4, 1.2], "range_without_RPBE": [1.7, 1.4, 1.2]}}, "backward": {"rev-vdW-DF2_zero_point_change_to_the_top_eV": -0.01, "rev-vdW-DF2_prefactor_over_the_top_at_300_°C_per_s": "1.1e+13", "log10_rate_constant_per_s": {"rev-vdW-DF2": [9.0, 9.7, 10.3], "r²SCAN+rVV10": [8.8, 9.6, 10.1], "optB88-vdW": [9.6, 10.2, 10.6], "RPBE": [13.0, 13.1, 13.1], "range": [4.2, 3.5, 3.0], "range_without_RPBE": [0.8, 0.6, 0.5]}}}, "in_rev-vdW-DF2": {"apart": {"TaI3*": "Ta to 4 Si and 2 Ta; I to 1 Ta (×2)", "TaI2*": "Ta to 3 Si and 3 Ta; I to 2 Ta; I to 1 Ta", "I*": "I to 1 Si and 2 Ta"}, "along_the_path": {"before": {"eV_against_the_top_on_the_structures_mesh": -0.14, "parting_Ta1–I4_Å": 2.94, "bonded": "Ta to 5 Si and 2 Ta; I to 1 Ta (×2)"}, "top": {"eV_against_the_top_on_the_structures_mesh": 0.0, "parting_Ta1–I4_Å": 3.48, "bonded": "Ta to 5 Si and 2 Ta; I to 1 Ta; I to 1 Si and 1 Ta"}, "after": {"eV_against_the_top_on_the_structures_mesh": -0.22, "parting_Ta1–I4_Å": 4.19, "bonded": "Ta to 5 Si and 2 Ta; I to 1 Ta; I to 1 Si and 1 Ta"}}, "at_the_top": {"bonds_to_the_slab_Å": {"Ta1–Si(s)": [2.56, 2.57, 2.67, 2.77, 2.92], "Ta1–Ta(s)": [3.11, 3.2], "I2–Ta(s)": [3.0], "I4–Ta(s)": [2.91], "I4–Si(s)": [3.13]}, "own_bonds_Å": {"Ta1–I2": 2.92, "Ta1–I3": 2.74, "Ta1–I4": 3.48}, "bader_charge_e": -0.17, "bader_charges_e": {"Ta1": 1.08, "I2": -0.42, "I3": -0.44, "I4": -0.4}, "work_function_eV": {"clean": 4.94, "with_it": 5.1}, "d_band_centre_of_the_bonded_atoms_when_clean_eV": 0.62, "largest_move_of_a_slab_atom_Å": 0.29, "wavenumbers_cm-1": "52i 24 32 37 44 62 77 99 108 114 134 187", "structure_Å": "Ta1 0.00 0.00 0.93; I2 0.50 2.52 2.32; I3 0.97 -1.46 3.04; I4 -3.13 -0.91 2.15; Si(s) -0.19 0.03 -1.62; Ta(s) 0.60 2.59 -0.68; Ta(s) -2.58 -0.94 -0.71; Si(s) 1.65 -1.55 -0.66; Si(s) 2.37 0.75 -0.05; Si(s) -0.73 -2.65 -0.06; Si(s) -1.85 1.51 0.00; Si(s) -4.94 -2.17 -0.08"}}, "notes": ["In RPBE the top lies below the reactants or the products, so the barrier is only the rise to the higher of those."], "doubts": ["Some of these results are doubtful; see the notes after them."], "notes_on_the_results": {"doubts": ["TaI3* moves distant atoms of the slab by up to 0.84 Å, so its energy may include a change of the face itself.", "TaI2* moves an atom of the slab by 1.56 Å, so it doesn't simply lie on the face as that was cut.", "I* moves an atom of the slab by 1.39 Å, so it doesn't simply lie on the face as that was cut."]}, "run_times": ["a search for a fragment's poses with the learned potential PET-MAD (91 atoms): 563 s on 16 vCPUs (AMD EPYC).", "a search for a step's saddles with the learned potential PET-MAD (91 atoms): 1,215 s on 16 vCPUs (AMD EPYC).", "rev-vdW-DF2 search for a saddle and its ends in our DFT code, with the learned potential PET-MAD choosing the steps (91 atoms): 703 s on 16 vCPUs (AMD EPYC).", "rev-vdW-DF2 relaxation of a slab in our DFT code (87 atoms): 36 s on 16 vCPUs (AMD EPYC).", "rev-vdW-DF2 single point on a slab in our DFT code, with a search for lower electronic states, 3 runs (87 to 91 atoms): 24 to 633 s each on 16 vCPUs (AMD EPYC).", "r²SCAN+rVV10 single point on a slab in our DFT code, with a search for lower electronic states, 2 runs (87 to 91 atoms): 135 to 195 s each on 16 vCPUs (AMD EPYC).", "optB88-vdW single point on a slab in our DFT code, with a search for lower electronic states, 2 runs (87 to 91 atoms): 43 to 100 s each on 16 vCPUs (AMD EPYC).", "RPBE single point on a slab in our DFT code, with a search for lower electronic states, 2 runs (87 to 91 atoms): 48 to 109 s each on 16 vCPUs (AMD EPYC).", "searches for saddles and their ends with a learned potential, and not DFT (91 atoms): 19 s on one shared H100.", "rev-vdW-DF2 force constants of an adsorbate by finite differences in our DFT code (91 atoms): 993 s on 16 vCPUs (AMD EPYC)."]}